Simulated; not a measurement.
{"formula": "Ca3Ge4", "space_group": "P6_3/m", "property": "point defect", "of": {"defect": "Ca vacancy", "site": ["Ca", "2a", 0, 0, 0.25]}, "method": {"name": "HSE06 supercell at one k-point, with the atoms held where r²SCAN left them after a search in PBEsol, and corrected for its size", "program": "VASP 6.6.1, with our DFT code for the band gap and the permittivities, and pydefect 0.10.1 for the correction"}, "caution": "Some of these results are doubtful; see the notes after them.", "values": {"host_band_gap_eV": 0.7, "stable_charges": [0, -1, -2], "further_charges_may_be_stable": true, "transition_levels": [{"charges": "0/-1", "above_valence_band_eV": null, "below_conduction_band_eV": null}, {"charges": "-1/-2", "above_valence_band_eV": null, "below_conduction_band_eV": null}]}, "structure": {"cell": {"a": 8.711, "c": 15.166}, "sites": [["Ca", "2a", 0, 0, 0.25], ["Ca", "2b", 0, 0, 0], ["Ca", "2c", "1/3", "2/3", 0.25], ["Ca", "12i", 0.0914, 0.4252, 0.5997], ["Ge", "2d", "2/3", "1/3", 0.25], ["Ge", "4f", "1/3", "2/3", 0.0526], ["Ge", "6h", 0.3697, 0.0563, 0.25], ["Ge", "12i", 0.0897, 0.3462, 0.1049]], "relaxed_in": "r²SCAN", "starting_structure": "a calculated one from the Materials Project"}, "ground_state": {"method": "r²SCAN", "program": "our DFT code", "energy_above_hull_meV_per_atom": 13, "magnetic_order": "none"}, "notes_on_the_results": {"notes": ["Charges from +2 to −2 were calculated, in a supercell of 126 atoms whose images lie 15.1 Å apart. There, at one mean-value k-point, away from Γ, VASP relaxed ten defect structures with PBEsol, and then, with r²SCAN, the best at each charge that the defect held. A relaxation stops, often at its first step in the second functional, once it is predicted to gain under 4 meV more in the first or 8 meV in the second, and that gain is counted. One that runs out of steps may have up to 50 meV left. The size correction (after Kumagai and Oba) uses a static permittivity of 26 to 30 by axis, from our DFT code's perturbation theory with r²SCAN. That functional gives this crystal a direct gap of only 0.53 eV, so the permittivity is a rough one, from a coarse k-mesh that avoids the points of high symmetry. Of three sites it is on the one that is lowest at a charge of 0, by 0.32 and 0.38 eV in PBEsol. Its other charges were started only there, and on another site its levels may differ. Of the four sites that Ca has, only three were calculated.", "VASP then ran HSE06 on two of the defect's structures and on the perfect cell, with the atoms held. Those are the states that were stable in r²SCAN or might become so, and the hybrid hasn't tested any other charge. The valence-band top is the perfect cell's highest level, moved by r²SCAN's step from its k-point to the true top, and the gap of 0.7 eV is HSE06's by our DFT code.", "A carrier is widely spread in the hybrid. In so small a cell its exchange with itself and the size correction then make its level too deep, so that isn't settled. In our tests such acceptors came out 0.15 to 0.35 eV deeper than measured.", "As the Fermi level rises through the gap, the defect's charge goes from 0 to −1, then −2. (0/−1) isn't settled: at a charge of 0, a further hole may well be held like the one before it, but this method can't show by how much. (−1/−2) isn't settled, and came out 0.22 eV above the valence-band top and 0.48 eV below the conduction-band bottom. It isn't known whether the defect can turn positive.", "Counting from the valence-band top, the study from r²SCAN's energies, in the same gap, has (0/−1) shallow, about 0.016 eV from the valence-band top by a hydrogen-like model; (−1/−2) shallow, about 0.063 eV from the valence-band top by a hydrogen-like model.", "At a charge of −1, with one unpaired electron and 32% of the atoms' spin on eight Ge, its 9 nearest Ge (at first 3.01 to 3.49 Å away) move by up to 0.1 Å outwards and 0.3 Å inwards. At a charge of −2, its 9 nearest Ge (at first 3.01 to 3.49 Å away) move by up to 0.1 Å outwards and 0.3 Å inwards.", "At a charge of −1 a carrier has a wide orbital, which in so small a cell gains up to 0.04 eV too much by exchange with itself, so it may be bound that much less.", "The remaining notes are on the crystal's structure and ground state.", "Learned potentials relaxed some other structures of this formula and put them higher, and DFT didn't calculate them, so one may still be lower.", "In r²SCAN, a gap as narrow as this crystal's is often half the real one, or less."], "on_the_method": {"known_error": "This sort of defect wasn't checked systematically, but donors' levels deeper than 0.1 eV were 0.3 eV from measured ones on average, and anion vacancies' 0.5 eV."}}, "run_times": {"this_property": ["Our DFT code, r²SCAN single point (42 atoms, 18 k-points): 36 s on 4 vCPUs (Intel Xeon).", "Our DFT code, HSE06 single point with band energies (42 atoms, 2×2×2 k-mesh, bands at 3 k-points): 6.2 min on 32 vCPUs (Intel Xeon).", "Our DFT code, r²SCAN single point with band energies (42 atoms, 32 k-points, bands at 4 k-points): 17 s on 16 vCPUs (AMD EPYC).", "Our DFT code, r²SCAN DFPT permittivity and Born charges with their ground state (42 atoms, 18 k-points): 22 min on 16 vCPUs (AMD EPYC).", "Our DFT code, r²SCAN DFPT Γ-point phonons with their ground state (42 atoms, 18 k-points): 5.1 h on 16 vCPUs (AMD EPYC).", "pydefect, finite-size charge corrections, 9 runs: 2 to 4 s each on 4 vCPUs (AMD EPYC), summing to 24 s.", "Its runs, timed or not, include those on the perfect crystal, and the semilocal search for the defect's structures."]}}